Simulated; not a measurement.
{"formula": "LiMnI3", "space_group": "C2/m", "property": "electric field gradients and quadrupole couplings", "method": {"name": "r²SCAN+U+rVV10 (U = 1.7 eV on Mn)", "program": "dft", "known_error": "In our tests on 74 crystals, none a known magnet or with a U, 83 quadrupole couplings lay typically 10% from the measured ones, but small ones can be far off, and in four salts with nearly degenerate d orbitals Fe's Mössbauer splittings were mostly 1.6 to 3 times too large."}, "notes": ["The gradients are for atoms at rest. Vzz is the tensor's principal value of largest size. A coupling is the size of eQVzz/h, for the isotope's tabulated quadrupole moment Q (Stone, IAEA, INDC(NDS)-0833, 2021). A site's number counts its element's sites in the structure's order.", "Spin–orbit coupling is left out, which can move the gradients at and beside I. In our tests it moved some heavy elements' by next to nothing, and Bi's in Bi₂Se₃ by over half.", "The gradients are those of the magnetic state, whose order, uneven filling of the orbitals or slight distortion can give a site a gradient or an asymmetry that the structure's symmetry forbids. Where it makes a site's atoms differ, the largest is given. An NQR line leaves out the hyperfine field of that order, which would split it.", "The remaining notes are on the crystal's structure and ground state.", "In our tests on five chlorides and bromides, the gap in r²SCAN with a U was up to 1.5 eV too narrow.", "With spin–orbit coupling a gap in r²SCAN+U+rVV10 is usually too narrow, so it needn't be nearer the real one than the gap without.", "r²SCAN+U+rVV10 can choose the wrong magnetic order, or give one to a crystal that really has none."], "caution": "The crystal's structure or ground state is in some doubt; see the notes after the results.", "structure": {"cell": {"a": 14.365, "b": 4.244, "c": 11.708, "beta": 94.16}, "sites": [["Li", "4i", 0.1546, 0, 0.3985], ["Mn", "4i", 0.4267, 0, 0.2064], ["I", "4i", 0.1345, 0, 0.9226], ["I", "4i", 0.354, 0, 0.4166], ["I", "4i", 0.3853, 0, 0.7594]], "relaxed_in": "r²SCAN+U+rVV10 (U = 1.7 eV on Mn)", "starting_structure": "a calculated one from the Alexandria database"}, "values": {"sites": {"Li": {"Vzz_1e21_V_per_m2": 0.058, "asymmetry": 0.11, "isotope": "7Li", "quadrupole_coupling_size_MHz": 0.056, "highest_NQR_line_MHz": 0.028}, "Mn": {"Vzz_1e21_V_per_m2": -1.06, "asymmetry": 0.14, "isotope": "55Mn", "quadrupole_coupling_size_MHz": 8.44, "highest_NQR_line_MHz": 2.52}, "I1": {"Vzz_1e21_V_per_m2": -27.5, "asymmetry": 0.52, "Vzz_axis": "at 89° to its shortest bond (to Mn)", "isotope": "127I", "quadrupole_coupling_size_MHz": 457, "highest_NQR_line_MHz": 131}, "I2": {"Vzz_1e21_V_per_m2": 21.3, "asymmetry": 0.1, "Vzz_axis": "towards a neighbouring Mn", "isotope": "127I", "quadrupole_coupling_size_MHz": 355, "highest_NQR_line_MHz": 106}, "I3": {"Vzz_1e21_V_per_m2": 20.0, "asymmetry": 0.32, "Vzz_axis": "towards a neighbouring Mn", "isotope": "127I", "quadrupole_coupling_size_MHz": 333, "highest_NQR_line_MHz": 97.9}}}, "ground_state": {"method": "r²SCAN+U+rVV10", "program": "dft", "energy_above_hull_meV_per_atom": 57, "magnetic_order": "antiferromagnetic"}, "notes_on_the_results": {"notes": ["By Löwdin's projections, I1's p orbital along the axis of Vzz holds 1.94 electrons, and the two across it 1.79 each on average; I2's p orbital along the axis of Vzz holds 1.80 electrons, and the two across it 1.92 each on average; I3's p orbital along the axis of Vzz holds 1.79 electrons, and the two across it 1.91 each on average. These counts move charge from anions to cations, so they compare only between sites with like neighbours, and to about 0.03 electron. In our tests an imbalance of under 0.2 electron followed the gradient poorly.", "The remaining notes are on the crystal's structure and ground state.", "Learned potentials relaxed some other structures of this formula and put them higher, and DFT didn't calculate them, so one may still be lower.", "The ground state's band edges weren't searched for again with spin–orbit coupling, so its gap with that may be too wide."]}, "run_times": {"this_property": ["r²SCAN+U+rVV10 single point with electric field gradients (20 atoms, 72 k-points, spin-polarised): 1.8 min on 16 vCPUs (Intel Xeon).", "r²SCAN+U+rVV10 single point (20 atoms, 72 k-points, spin-polarised): 78 s on 16 vCPUs (AMD EPYC).", "Together these used 49 vCPU-minutes."]}}